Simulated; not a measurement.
{"formula": "Ba6Pt2AsI3", "space_group": "C2/m", "property": "plasma frequency and Fermi velocity", "method": {"name": "r²SCAN+rVV10", "program": "The DFT code and BoltzTraP2 26.3.1", "known_error": "In our tests on 28 metals, its plasma frequencies missed the measured ones by 13% in the median and were mostly too high, most of all in the magnets Fe and FeSn, at 1.7 and 2.6 times the measured."}, "notes": ["BoltzTraP2 interpolated the bands from 129 irreducible k-points. The sums over the Fermi surface are at 300 K, without spin–orbit coupling. The plasma frequency is Drude's, unscreened. All electrons are taken to have one mean free path λ, which isn't calculated. Correlations that make electrons heavier are left out.", "These are the figures of the magnetic order that is given, and can change much with that order."], "caution": "The crystal's structure or ground state is in some doubt; see the notes after the results.", "values": {"plasma_frequency_eV": 1.21, "rms_fermi_velocity_1e5_m_per_s": 1.84, "resistivity_times_mean_free_path_1e-16_ohm_m2": 65.1, "lowest_plasma_frequency_eV": 1.05, "highest_plasma_frequency_eV": 1.41, "resistivity_times_mean_free_path_along_best_axis_1e-16_ohm_m2": 48.5, "resistivity_times_mean_free_path_along_worst_axis_1e-16_ohm_m2": 84.2, "spin_polarisation_of_current_percent": 23}, "structure": {"cell": {"a": 8.036, "b": 13.928, "c": 8.818, "beta": 107.86}, "sites": [["Ba", "4i", 0.2732, 0, 0.7977], ["Ba", "8j", 0.2376, 0.1703, 0.2038], ["Pt", "4g", 0, 0.3329, 0], ["As", "2a", 0, 0, 0], ["I", "2d", 0, 0.5, 0.5], ["I", "4h", 0, 0.1631, 0.5]], "relaxed_in": "r²SCAN+rVV10", "starting_structure": "a calculated one from the Alexandria database"}, "ground_state": {"method": "r²SCAN+rVV10", "program": "dft", "energy_above_hull_meV_per_atom": 36, "magnetic_order": "ferromagnetic", "kind_of_order_is_decided_in_this_method": false}, "notes_on_the_results": {"notes": ["The plasma frequency is 1.41 eV at 12° from [101], 1.15 at 7° from [10−1] and 1.05 along b, with a root mean square of 1.21.", "The resistivity times λ is 48.5 × 10⁻¹⁶ Ω m² at 12° from [101], 73.6 at 6° from [10−1] and 84.2 along b, with a harmonic mean of 65.1.", "The mean plasma frequency is 0.95 eV for the majority spin and 0.75 eV for the minority spin, which add in squares. In these sums the two spins have 0.32 and 0.33 states per eV and atom, with root-mean-square velocities of 2.05 and 1.61 × 10⁵ m/s. With one relaxation time, the current's spin polarisation is 23%, in favour of the majority spin.", "The remaining notes are on the crystal's structure and ground state.", "DFT often gives a metal weak moments that the real one lacks, so this one's may not be real."]}, "run_times": {"this_property": ["r²SCAN+rVV10 single point with band energies, 3 runs (12 atoms, 192 k-points, spin-polarised): from 99 s (bands at 55 k-points) to 5.2 min (bands at 320 k-points) on 16 vCPUs (Intel Xeon), summing to 8.8 min.", "BoltzTraP2, band interpolation and Boltzmann transport, 2 runs (12 atoms, 7 bands): 3 s (55 irreducible k-points) and 3 s (129 irreducible k-points) on 4 vCPUs (Intel Xeon).", "Together these used 2.3 vCPU-hours."]}}